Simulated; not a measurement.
{"formula": "Sr4Th3PuN8", "space_group": "R-3m", "property": "Bader charges", "method": {"name": "r²SCAN, with Bader's analysis of the density", "program": "our DFT code", "known_error": "In our tests on over 100 crystals, our DFT code's and VASP's mean charges of an element differed by 0.01 e in the median, and by about 0.3 e at most, in perchlorates, where our DFT code's match a calculation with all the electrons."}, "notes": ["Sites are numbered by element in the order of the structure's list, and are given only where an element's atoms differ by 0.05 e or more.", "A Bader charge is not an oxidation state: in a salt it's usually smaller, and in an alloy it also counts how the atoms share the space.", "Our own script averages the atoms' charges, and gives any maximum of the density on a bond between two like atoms of a non-metal or metalloid to those atoms.", "The values leave out spin–orbit coupling.", "The remaining notes are on the crystal's structure and ground state.", "A partly filled 5f shell has several states in r²SCAN, and a calculation can end in one that is up to 0.1 eV per atom above the lowest, with another gap and another ranking of the magnetic orders.", "r²SCAN puts the filled 5f levels of plutonium too high and the empty ones too low, so the real gap may be much wider than r²SCAN's.", "With spin–orbit coupling a gap in r²SCAN is usually too narrow, so it needn't be nearer the real one than the gap without.", "r²SCAN can choose the wrong magnetic order, or give one to a crystal that really has none."], "caution": "The crystal's structure or ground state is in some doubt; see the notes after the results.", "structure": {"cell": {"a": 7.382, "c": 18.185}, "sites": [["Sr", "3a", 0, 0, 0], ["Sr", "9e", 0.5, 0, 0], ["Th", "9d", 0.5, 0, 0.5], ["Pu", "3b", 0, 0, 0.5], ["N", "6c", 0, 0, 0.2369], ["N", "18h", 0.1635, 0.8365, 0.5695]], "relaxed_in": "r²SCAN", "starting_structure": "a calculated one from the Alexandria database"}, "values": {"mean_charges_e": {"Sr": 1.44, "Th": 2.33, "Pu": 2.03, "N": -1.85}, "charges_of_unlike_sites_e": {"N1": -1.88, "N2": -1.83}, "mean_basin_volumes_Å3": {"Sr": 17.9, "Th": 19.2, "Pu": 17.9, "N": 17.4}}, "ground_state": {"method": "r²SCAN", "program": "our DFT code", "energy_above_hull_meV_per_atom": 18, "magnetic_order": "ferromagnetic", "kind_of_order_is_decided_in_this_method": false}, "notes_on_the_results": {"notes": ["The remaining notes are on the crystal's structure and ground state.", "The ground state's moments on plutonium are the spins alone, without the orbital moments that spin–orbit coupling brings. The real moments on plutonium, and their order, may be quite different, or they may vanish.", "The magnetic order is undecided, since the lowest states are too close to rank with confidence.", "The gap depends on the order: in r²SCAN and on the same k-points, another state, with opposed spins and no net moment, has a gap that is 0.18 eV wider.", "A distortion to a lower symmetry shifts atoms by up to 0.04 Å, which is averaged out in the structure that is given."]}, "run_times": {"this_property": ["Our DFT code, r²SCAN single point with Bader charges (32 atoms, 64 k-points, spin-polarised): 81 s on 16 vCPUs (Intel Xeon)."]}}